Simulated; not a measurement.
{"fragment": "Ir(CH2CHCH2)2", "formula": "IrC6H10", "covered_by": "CH3C*, 6 in the cell, or 3.7 a nm²", "face": "Ir(111)", "about": "Part of a network of reactions for the thermal atomic layer deposition of Ir on itself. The slab was cut from the crystal at rev-vdW-DF2's lattice (a = 3.859 Å), and is 11.1 Å thick, with its lowest 67% of atoms held. In rev-vdW-DF2's tests of this slab with Cl, CO and an adatom, a finer k-mesh than the energies' moved an energy of adsorption by up to 0.02 eV (1.0%), a wider cell (where the site was the same) by 0.05 eV (2.3%), and more held layers by 0.06 eV (2.9%), where the percentages are of those energies' mean size.", "method": "Plane-wave PAW DFT in our DFT code. rev-vdW-DF2 made the structures and vibrations, from starts that learned potentials proposed, and r²SCAN+rVV10, optB88-vdW and RPBE are single points on those structures. optB88-vdW is close kin to rev-vdW-DF2, so their agreement shows little. RPBE has no dispersion, so it binds large fragments too weakly, to the slab and to each other. A star marks what is adsorbed. Energies are electronic, with no zero-point energy unless they say so. PET-MAD ran with D3 dispersion. The slab is Ir150, with its lowest 100 atoms held, in a cell of 1.61 nm² by 30 Å, with a dipole correction. Its k-mesh is 2×2 shifted for structures and 3×3 shifted for energies, which are extrapolated from a Gaussian smearing of 0.2 eV. Each energy had a search for lower electronic states. rev-vdW-DF2's also tested for a magnet, and the other methods have spin only where it found one. In a bond or a structure the slab's atoms are marked (s) and the layer's (l), and z is from the slab's highest atom under the layer alone. Atoms count as bonded within 1.22 times the sum of their covalent radii plus 0.1 Å, and hollows of different stacking aren't told apart. Wavenumbers are with the slab held still, so by the reduced mass the stretch of a bond to one of its atoms is too low, by up to about half where that atom is much the lighter. The layer is held still too, so the stretch of a heavy atom's bond to one of its light atoms can be several times too low. The layer's copies are spectators, and whatever the equation names is added to them. Every structure has that same count, which stay whole on the slab but are arranged anew, and its energy is taken against the layer alone, as its own search arranged it, which needn't be the lowest way. What is added can squeeze the spectators into the rest of a small cell, which can cost more than on a wide face at this coverage. Only a metal atom that is added, bare or in a complex, may bond to spectators, and not if one of its ligands is their like. Any other bond to one counts as another species, and so as another step. Whether such a layer would form, or last at a process's temperature, isn't tested here.", "the_layer_alone_in_rev-vdW-DF2": {"copies_by_their_bonds": {"C to 3 Ir": 6}}, "known_errors": ["Against 9 binding energies of H, O and small molecules on Ru, Rh and Ir, derived from measurements, the mean absolute error was 0.33 eV (29% of the mean size) in rev-vdW-DF2, 0.49 (43%) in r²SCAN+rVV10, 0.33 (29%) in optB88-vdW and 0.29 (25%) in RPBE. In rev-vdW-DF2, all of them were too strong. RPBE's error is mostly that of NH₃ and two alkanes, which it binds too weakly or not at all. In rev-vdW-DF2, 7 differences between them of over 0.2 eV (0.61 on average) were 25% off, and 100% had the right sign. So rev-vdW-DF2 missed our pass mark (0.2 eV and 25%, with differences under 50% off and 85% right in sign). Trends between faces are barely tested. No measured case had a halogen, a precursor or a large ligand, or was on Mo or a compound.", "In all 26 whole reactions that were checked against tabulated enthalpies (of metal halides, carbonyls and RuO₄), all four methods put the way from the gaseous precursor to the film too far uphill, by a mean 1.6 to 1.9 eV a molecule (47% to 57% of the mean size). Their spread doesn't show this error, and how it's shared among the steps is unknown.", "That check is of clean faces. Among spectators only two values were checked, water's binding among O on Ru and CO's barrier to burning among O on Rh (with 0.44 of a layer, against the measured 0.5), and the mean absolute error was 0.18 eV (20% of the mean size) in rev-vdW-DF2, 0.33 (37%) in r²SCAN+rVV10, 0.18 (21%) in optB88-vdW and 0.27 (30%) in RPBE. These are too few for a pass.", "A lower arrangement may exist. A fragment that is no step's reactant has seldom had such a start.", "Of 161 random states and tops on covered faces, a search twice as long from another seed found one lower by over 0.1 eV for 29 (18%), by 1.12 eV at most, and only a higher one for 25. It found one for 1 of the 2 that had none.", "In 14 random cases with no spin in the narrower cells, VASP's r²SCAN+rVV10 gave the saddles' heights over their two ends within 0.008 eV of this program's on average (1.0% of their mean size), and 0.04 eV at worst."], "search": "The learned potential PET-MAD relaxed 73 starts, and then 32 changes to the lowest. Some were set aside, as it broke up (1 start). Another learned potential relaxed the lowest again. DFT relaxed 4 of the proposed structures.", "reaction": "Ir(solid) + 6 CH4(g) → Ir(CH2CHCH2)2* + 7 H2(g)", "its_energy_eV": {"covered": {"rev-vdW-DF2": 5.4, "r²SCAN+rVV10": 5.78, "optB88-vdW": 5.25, "RPBE": 7.74, "range": "2.49 eV, 41% of their mean size (0.53 eV without RPBE)", "signs": "agree"}, "clean": {"rev-vdW-DF2": 4.64, "r²SCAN+rVV10": 4.92, "optB88-vdW": 4.6, "RPBE": 6.85}}, "rise_from_the_clean_face_eV": {"rev-vdW-DF2": 0.76, "r²SCAN+rVV10": 0.87, "optB88-vdW": 0.65, "RPBE": 0.89, "range": "0.24 eV, 30% of their mean size (0.22 eV without RPBE)", "signs": "agree"}, "in_rev-vdW-DF2": {"bonded": "Ir to 3 Ir; C to 1 Ir (×2)", "bonded_on_the_clean_face": "Ir to 3 Ir; C to 1 Ir (×3)", "bonds_to_the_slab_Å": {"Ir1–Ir(s)": [2.59, 2.64, 2.68], "C2–Ir(s)": [2.13], "C5–Ir(s)": [2.21]}, "own_bonds_Å": {"C2–C5": 1.49, "Ir1–C7": 2.07, "C5–C7": 1.49, "Ir1–C10": 2.16, "Ir1–C13": 2.14, "C10–C13": 1.43, "Ir1–C15": 2.16, "C13–C15": 1.43}, "bader_charge_e": 0.04, "bader_charges_e": {"Ir1": 0.35, "C2": -0.1, "C5": -0.07, "C7": -0.1, "C10": -0.11, "C13": -0.08, "C15": -0.09}, "work_function_eV": {"the_layer_alone": 4.35, "with_it": 3.94}, "wavenumbers_cm-1": "62 66 84 110 118 126 149 163 263 349 352 381 389 414 524 567 593 667 715 744 779 890 914 917 927 943 947 993 997 1029 1070 1103 1159 1166 1195 1288 1368 1375 1391 1440 1452 2879 2893 2928 2953 2987 2991 3005 3055 3084 3091", "to_the_nearest_spectators_Å": ["H12–H(l) 2.36", "H16–H(l) 2.63", "H11–H(l) 2.64"], "structure_Å": "Ir1 0.00 0.00 2.10; C2 -2.81 2.93 2.06; H3 -3.78 3.19 2.53; H4 -2.02 3.59 2.44; C5 -2.47 1.48 2.18; H6 -3.37 0.86 2.26; C7 -1.42 1.07 3.16; H8 -0.94 1.92 3.66; H9 -1.81 0.36 3.91; C10 0.91 -1.55 3.30; H11 0.25 -2.35 3.65; H12 1.79 -1.91 2.74; C13 0.94 -0.31 3.99; H14 0.31 -0.12 4.86; C15 1.61 0.77 3.32; H16 1.48 1.78 3.70; H17 2.53 0.59 2.76; Ir(s) -0.28 -1.48 -0.07; Ir(s) -1.67 0.89 0.20; Ir(s) 1.07 0.93 -0.07; Ir(s) -3.03 3.25 -0.03; H(l) 4.08 -2.36 3.06; H(l) 3.73 3.05 3.19; H(l) 0.19 -4.93 3.11"}, "notes": ["Some of the clean face's values are from a cell of another width."], "run_times": ["a search for a fragment's layers with the learned potential PET-MAD (250 atoms): 7,870 s on 16 vCPUs (Intel Xeon).", "anneals by molecular dynamics, and relaxations with a learned potential, and not DFT (180 atoms): 80 s on one shared H100.", "relaxations with a learned potential, and not DFT, 2 runs (180 to 197 atoms): 1 to 2 s each on one shared H100.", "rev-vdW-DF2 relaxation of a slab in our DFT code, 8 runs (180 to 197 atoms): 230 to 2,559 s each on 16 vCPUs (AMD EPYC, Intel Xeon).", "a run of our DFT code that needed more memory, 3 runs (180 to 197 atoms): 293 to 639 s each on 16 vCPUs (AMD EPYC, Intel Xeon).", "rev-vdW-DF2 single point on a slab in our DFT code, with a search for lower electronic states, 3 runs (180 to 197 atoms): 675 to 1,592 s each on 32 vCPUs (AMD EPYC, Intel Xeon).", "a search for a fragment's poses with the learned potential PET-MAD (167 atoms): 1,372 s on 16 vCPUs (Intel Xeon).", "a search for a fragment's poses among spectators with the learned potential PET-MAD (197 atoms): 1,635 s on 16 vCPUs (Intel Xeon).", "r²SCAN+rVV10 single point on a slab in our DFT code, with a search for lower electronic states, 2 runs (180 to 197 atoms): 1,008 to 1,123 s each on 16 vCPUs (AMD EPYC, Intel Xeon).", "optB88-vdW single point on a slab in our DFT code, with a search for lower electronic states, 2 runs (180 to 197 atoms): 283 to 757 s each on 16 vCPUs (AMD EPYC, Intel Xeon).", "RPBE single point on a slab in our DFT code, with a search for lower electronic states, 2 runs (180 to 197 atoms): 226 to 243 s each on 16 vCPUs (AMD EPYC).", "rev-vdW-DF2 single point on a slab in our DFT code, with a search for lower electronic states (180 atoms): 145 s on 16 vCPUs (Intel Xeon).", "rev-vdW-DF2 force constants of an adsorbate by finite differences in our DFT code, 3 runs (197 atoms): 1,999 to 6,589 s each on 16 vCPUs (Intel Xeon)."]}